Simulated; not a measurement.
{"formula": "FePS", "space_group": "P2_1/c", "property": "surface energy and band edges", "of": {"face": "(0 0 1)", "termination": "P, with S at 0.30 Å beneath it as cut"}, "method": {"name": "r²SCAN on a slab, with HSE06 for the band edges that are marked so", "program": "dft", "known_error": "In our tests on ten faces, ionisation energies were on average 0.4 eV off in HSE06 and 0.8 in r²SCAN, and up to 1.1 and 1.7 too low (MgO), and seven faces' affinities 0.3 and 0.4 eV off on average, and up to 0.9 and 1.2; the surface energy is untested."}, "notes": ["The slab has no spin, so any moment that Fe would take up at the face is left out.", "The band edges given are the crystal's own.", "The surface stress is rough: in our test on one face of a metal, it went from 0.8 to 1.9 N/m with the mesh and the thickness.", "The cut breaks 6.6 Fe–P (2.28 Å), 6.6 Fe–S (2.18 Å) and 3.3 Fe–Fe (2.70 Å) bonds per nm², for the two new faces together.", "The slab is bare and stoichiometric. A learned potential (PET-OMat) chose its cut and starting positions, from which r²SCAN relaxed it, with its middle held. A reconstruction may have been missed."], "caution": "Some of these results are doubtful; see the notes after them.", "structure": {"cell": {"a": 5.5, "b": 5.489, "c": 5.544, "beta": 111.11}, "sites": [["Fe", "4e", 0.2235, 0.0008, 0.2075], ["P", "4e", 0.3524, 0.6264, 0.1266], ["S", "4e", 0.1596, 0.1255, 0.8162]], "relaxed_in": "r²SCAN", "starting_structure": "a calculated one from the Materials Project", "slab": {"atoms": 36, "thickness_A": 15.5, "surface_cell": {"a": 5.49, "b": 5.5, "gamma": 90.0}}}, "values": {"surface_energy_J_per_m2": 1.17, "ionisation_energy_eV": 5.6, "electron_affinity_eV": 4.93, "ionisation_energy_hse06_eV": 5.95, "electron_affinity_hse06_eV": 4.75, "work_function_eV": 5.03, "gap_at_face_eV": 0.0, "tensile_surface_stress_averaged_over_directions_N_per_m": -1.3, "outer_atoms_move_out_from_slab_middle_A": {"P": -0.32}}, "ground_state": {"method": "r²SCAN", "program": "dft", "energy_above_hull_meV_per_atom": 37, "magnetic_order": "none"}, "notes_on_the_results": {"notes": ["The face has states of its own at the Fermi level. Moments or a larger reconstruction could open a gap and lower the energy.", "The band edges in HSE06 rest on its gap for the crystal, of 1.19 eV. If this gap lies between the filled and the empty d levels of Fe, HSE06 may overstate it, since in pyrite it sets such levels over 1 eV farther apart than GW does (Zhang and Jiang, 2021, Front. Chem. 9, 747972).", "HSE06 was run on a mesh that is coarse for a slab with no gap, so its band edges are less sure.", "The surface stress isn't converged with thickness: a thinner slab gives -0.6 N/m.", "The remaining notes are on the crystal's structure and ground state.", "The crystal lies 37 meV per atom above another structure of this formula, one from our own calculations in space group P2_1/c too but with its atoms arranged differently.", "At its size, the gap in r²SCAN is typically 20 to 40% too narrow, by our tests, and can be under half the real one."]}, "run_times": {"this_property": ["The learned potential PET-OMat, first guess at the structure, which DFT may not use (12 atoms): 13 s on 4 vCPUs (Intel Xeon).", "The learned potential PET-OMat, screening and relaxations of candidate slabs, 3 runs (at most 128 atoms): from 39 s (1 face) to 4.2 min (14 faces) on 16 vCPUs (AMD EPYC), summing to 5.5 min.", "r²SCAN relaxation in a fixed cell, 8 runs (cell with vacuum): from 12 s (24 atoms, 49 k-points, 4 steps) to 49 s (36 atoms, 49 k-points, 7 steps) on 16 vCPUs (AMD EPYC), summing to 3.4 min.", "r²SCAN single point, 8 runs: from 9 s (24 atoms, 36 k-points, cell with vacuum) to 49 s (36 atoms, 100 k-points, cell with vacuum) on 16 vCPUs (AMD EPYC), summing to 3.5 min.", "r²SCAN single point, 4 runs: from 13 s (12 atoms, 252 k-points) to 19 s (24 atoms, 16 k-points, cell with vacuum) on 4 vCPUs (AMD EPYC), summing to 61 s.", "HSE06 single point with band energies (12 atoms, 96 k-points, bands at 4 k-points): 26 s on 16 vCPUs (AMD EPYC).", "r²SCAN single point with band energies, 2 runs (12 atoms, bands at 1 k-point): 11 s (96 k-points) and 13 s (144 k-points) on 4 vCPUs (AMD EPYC).", "r²SCAN single point with band energies (36 atoms, 36 k-points, bands at 38 k-points, cell with vacuum): 40 s on 16 vCPUs (AMD EPYC).", "HSE06 single point, 3 runs (24 atoms, cell with vacuum): from 28 s (9 k-points) to 70 s (16 k-points) on 16 vCPUs (AMD EPYC), summing to 2.4 min.", "Together these used 4.4 vCPU-hours.", "These runs were for 3 cuts of its faces together."]}}